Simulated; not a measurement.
{"formula": "NaNd(SO4)2", "space_group": "P-1", "property": "vacancy", "of": {"defect": "O vacancy", "site": ["O", "2i", 0.247, 0.2458, 0.621], "charge": 0}, "method": {"name": "r²SCAN supercell, relaxed in a fixed cell", "program": "our DFT code", "known_error": "In 25 pure metals the vacancy's energy was 0.3 eV from the measured one on average and up to 1.1 eV off, and O's in twelve oxides 0.8 eV and up to 1.9; no alloy or metallic compound was checked, and of magnetic compounds only two oxides, whose O vacancies were 0.3 and 0.9 eV too high."}, "notes": ["It is in a supercell of 96 atoms that repeats every 10.6 Å.", "The 4f electrons of Nd are held in the core, so a vacancy's electrons or holes can't change their number here. If they do in the real crystal, the vacancy takes less energy.", "In the compound the chemical potential of O is at most its element's, and wherever it is lower, the vacancy costs less by as much.", "Only the neutral defect was calculated, though in a crystal with a gap a charged one may cost less.", "An element's sites are numbered in the order in which the structure lists them.", "The remaining notes are on the crystal's structure and ground state.", "Nd is calculated as trivalent, with its 4f electrons held in the core, so their moment and levels are left out. Its PAW file is pslibrary's, regenerated with an added f projector that was set by agreement with VASP.", "The gap in r²SCAN is usually too narrow, but the 4f levels that are left out, above all Pr's and Tb's, can really lie inside a wide gap, and make the real one narrower still."], "structure": {"cell": {"a": 6.313, "b": 6.952, "c": 7.123, "alpha": 99.05, "beta": 96.35, "gamma": 90.7}, "sites": [["Na", "2i", 0.0595, 0.193, 0.2876], ["Nd", "2i", 0.3618, 0.6947, 0.2048], ["S", "2i", 0.1323, 0.3177, 0.7856], ["S", "2i", 0.4361, 0.7873, 0.7144], ["O", "2i", 0.0023, 0.1608, 0.8406], ["O", "2i", 0.0175, 0.5268, 0.2494], ["O", "2i", 0.247, 0.2458, 0.621], ["O", "2i", 0.2856, 0.7927, 0.5404], ["O", "2i", 0.3026, 0.393, 0.9445], ["O", "2i", 0.3115, 0.794, 0.879], ["O", "2i", 0.4108, 0.0446, 0.2535], ["O", "2i", 0.4399, 0.391, 0.3126]], "relaxed_in": "r²SCAN", "starting_structure": "a measured one from the Crystallography Open Database"}, "values": {"formation_energy_with_its_atom_put_in_its_element_eV": 2.98, "the_same_with_no_atom_moved_eV": 3.38, "element_as": "O₂ molecules", "change_of_net_moment_without_4f_moments_muB": 0.0}, "ground_state": {"method": "r²SCAN", "program": "our DFT code", "energy_above_hull_meV_per_atom": 0, "magnetic_order_without_4f_moments": "none"}, "notes_on_the_results": {"notes": ["Of the sites that DFT relaxed, the cheapest is O3.", "Relaxing moves the nearest atom, S, by 0.16 Å inwards. The only distance that shortens by 0.4 Å or more, to under 3.6 Å, is Na–O, from 3.14 to 2.72 Å.", "The crystal's gap in r²SCAN is 6.31 eV, and the vacancy leaves 2.0 electrons in it, about 0.7 eV above the valence band, and 2.0 empty states in it, about 5.8 eV above the valence band.", "A learned potential (PET-OMat) gave DFT its first guesses, and found no other low minimum by pushing the atoms around this vacancy. From the undistorted crystal, DFT reached the same energy. Also relaxed: O8, 0.06 eV higher (its largest move is S's 0.23 Å and its highest filled level lies about 0.9 eV above the valence band); O2, 0.09 eV higher (its largest move is O's 0.28 Å and its highest filled level lies about 0.6 eV above the valence band); O6, 0.16 eV higher (its largest move is O's 0.19 Å and its highest filled level lies about 0.9 eV above the valence band); O1, 0.24 eV higher; O5, 0.28 eV higher; O4, 0.29 eV higher; O7, 0.32 eV higher."]}, "run_times": {"this_property": ["The learned potential PET-OMat, relaxations of a supercell with a vacancy (95 atoms, 8 defect positions): 2.6 min on 16 vCPUs (Intel Xeon).", "Our DFT code, r²SCAN relaxation in a fixed cell, 13 runs (8 k-points): from 44 s (96 atoms, 6 steps) to 1.8 min (95 atoms, 8 steps) on 16 vCPUs (Intel Xeon), summing to 16 min.", "Our DFT code, r²SCAN single point, 36 runs: from 12 s (24 atoms, 72 k-points) to 1.7 min (95 atoms, 8 k-points, spin-polarised) on 16 vCPUs (Intel Xeon), summing to 35 min.", "Our DFT code, r²SCAN single point (24 atoms, 32 k-points): 16 s on 4 vCPUs (Intel Xeon).", "Together these used 14 vCPU-hours.", "Its runs, timed or not, include those on the perfect crystal, but not any shared ones behind its element's energy."]}}